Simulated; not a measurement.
{"formula": "NiCr2O4", "space_group": "Fd-3m", "property": "the elastic constants, and the bulk, shear and Young's moduli", "method": {"name": "small strains, starting from the crystal as relaxed in BEEF-vdW", "program": "VASP 6.6.1", "run_in": "BEEF-vdW", "as_run": ["VASP strained the relaxed crystal, in BEEF-vdW."], "in_general": "The cell is strained slightly along each independent direction, its atoms are relaxed, and the elastic constants are read from the stresses, in the ground state's own method and magnetic order. The moduli are Hill's means for a dense polycrystal at 0 K. They say how a perfect crystal gives at first, and nothing of when it yields or breaks. Our DFT code, VASP or ABINIT gives the forces and stresses, and our own scripts fit the constants to them. Outside our DFT code they also relax the atoms, and they correct VASP's stress for its cutoff.", "caveats": ["The ground state's runs didn't search the filling of the open d or f shell, so a state of lower energy, perhaps with a gap, may have been missed."]}, "notes": ["VASP strained the relaxed crystal, in BEEF-vdW."], "caution": "Some of these results are doubtful; see the notes after them.", "values": {"bulk_modulus_in_GPa": null, "shear_modulus_in_GPa": null, "Young's_modulus_in_GPa": null}, "structure": {"origin_choice": 2, "cell": {"a": 8.396}, "sites": [["Ni", "8a", 0.125, 0.125, 0.125], ["Cr", "16d", 0.5, 0.5, 0.5], ["O", "32e", 0.2624, 0.2624, 0.2624]], "relaxed_in": "BEEF-vdW", "starting_structure": "a measured one from the Crystallography Open Database"}, "notes_on_the_results": {"notes": ["Stiffness: no reliable result. A strained cell lies 2.3 meV per atom lower than it would if its stress were linear in the strain, so the stresses give no reliable elastic constants. That can happen where a strain lets an open shell's orbitals or spins settle into another state, or where the crystal is near an instability.", "A linear fit to the stresses all the same gives, in GPa, C₁₁ = 114, C₁₂ = 162, C₄₄ = 7.4 (atoms relaxed under strains of about 2%, averaged over magnetic domains). By those the crystal would be mechanically unstable. These numbers may be far off, and don't count as results."]}, "run_times": {"this_calculation": ["The learned potential PET-OMat, finite-difference Hessian to precondition DFT's relaxation, 5 runs (14 atoms): 8 to 9 s each on 4 vCPUs (Intel Xeon), summing to 43 s.", "VASP, BEEF-vdW relaxation in a fixed cell for the elastic constants, 5 runs (14 atoms, 10×10×10 k-mesh, spin-polarised): from 33 min (6 steps) to 3.4 h (5 steps) on 16 vCPUs, summing to 12 h.", "VASP, BEEF-vdW single point for the elastic constants (14 atoms, 10×10×10 k-mesh, spin-polarised): 9.2 min on 16 vCPUs (Intel Xeon).", "Together these used 199 vCPU-hours."]}}